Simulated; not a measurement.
{"formula": "HfIrPt", "space_group": "Cmcm", "property": "Bader charges", "method": {"name": "r²SCAN, with Bader's analysis of the density", "program": "our DFT code", "known_error": "In our tests on over 100 crystals, our DFT code's and VASP's mean charges of an element differed by 0.01 e in the median, and by about 0.3 e at most, in perchlorates, where our DFT code's match a calculation with all the electrons."}, "notes": ["A Bader charge is not an oxidation state: in a salt it's usually smaller, and in an alloy it also counts how the atoms share the space.", "Our own script averages the atoms' charges, and gives any maximum of the density on a bond between two like atoms of a non-metal or metalloid to those atoms.", "Electrons between the atoms, as in an electride, count as an atom's unless the density has a maximum there.", "The values leave out spin–orbit coupling."], "structure": {"cell": {"a": 3.845, "b": 12.807, "c": 3.989}, "sites": [["Hf", "4c", 0, 0.0942, 0.25], ["Ir", "4c", 0, 0.4193, 0.25], ["Pt", "4c", 0, 0.7473, 0.25]], "relaxed_in": "r²SCAN", "starting_structure": "a calculated one from the Alexandria database"}, "values": {"mean_charges_e": {"Hf": 1.85, "Ir": -1.09, "Pt": -0.76}, "mean_basin_volumes_Å3": {"Hf": 11.7, "Ir": 19.7, "Pt": 17.7}}, "ground_state": {"method": "r²SCAN", "program": "our DFT code", "energy_above_hull_meV_per_atom": 80, "magnetic_order": "none"}, "run_times": {"this_property": ["Our DFT code, r²SCAN single point with Bader charges (6 atoms, 972 k-points): 43 s on 4 vCPUs (Intel Xeon)."]}}